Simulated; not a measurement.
{"formula": "Rb2HAsO4·2H2O", "space_group": "P2_1/c", "property": "electric field gradients and quadrupole couplings", "method": {"name": "r²SCAN", "program": "dft", "known_error": "In our tests on 74 crystals, 83 quadrupole couplings of various elements lay typically 10% from the measured ones, and within 25% four times in five, though small ones can be far off."}, "notes": ["The gradients are for atoms at rest. Vzz is the tensor's principal value of largest size. A coupling is the size of eQVzz/h, for the isotope's tabulated quadrupole moment Q (Stone, IAEA, INDC(NDS)-0833, 2021). A site's number counts its element's sites in the structure's order.", "Our tests had no ²H. Where water or a CH₃, NH₃ or NH₄ group turns, a measured coupling is an average, and can be far smaller.", "The remaining notes are on the crystal's structure and ground state.", "The gap in r²SCAN is typically 20 to 30% too narrow, by our tests."], "caution": "Some of these results are doubtful; see the notes after them.", "values": {"sites": {"Rb1": {"Vzz_1e21_V_per_m2": 5.79, "asymmetry": 0.39, "isotope": "87Rb", "quadrupole_coupling_size_MHz": 18.7, "highest_NQR_line_MHz": 9.59}, "Rb2": {"Vzz_1e21_V_per_m2": 2.93, "asymmetry": 0.37, "isotope": "87Rb", "quadrupole_coupling_size_MHz": 9.45, "highest_NQR_line_MHz": 4.83}, "H1": {"Vzz_1e21_V_per_m2": 3.1, "asymmetry": 0.16, "isotope": "2H", "quadrupole_coupling_size_MHz": 0.215, "highest_NQR_line_MHz": 0.169}, "H2": {"Vzz_1e21_V_per_m2": 3.14, "asymmetry": 0.14, "isotope": "2H", "quadrupole_coupling_size_MHz": 0.217, "highest_NQR_line_MHz": 0.17}, "H3": {"Vzz_1e21_V_per_m2": 1.96, "asymmetry": 0.16, "isotope": "2H", "quadrupole_coupling_size_MHz": 0.136, "highest_NQR_line_MHz": 0.107}, "H4": {"Vzz_1e21_V_per_m2": 3.19, "asymmetry": 0.13, "isotope": "2H", "quadrupole_coupling_size_MHz": 0.221, "highest_NQR_line_MHz": 0.172}, "H5": {"Vzz_1e21_V_per_m2": 3.1, "asymmetry": 0.16, "isotope": "2H", "quadrupole_coupling_size_MHz": 0.214, "highest_NQR_line_MHz": 0.169}, "As": {"Vzz_1e21_V_per_m2": 9.15, "asymmetry": 0.1, "Vzz_axis": "towards a neighbouring O", "isotope": "75As", "quadrupole_coupling_size_MHz": 68.8, "highest_NQR_line_MHz": 34.4}, "O1": {"Vzz_1e21_V_per_m2": 12.6, "asymmetry": 0.11, "isotope": "17O", "quadrupole_coupling_size_MHz": 7.79, "highest_NQR_line_MHz": 2.33}, "O2": {"Vzz_1e21_V_per_m2": 12.3, "asymmetry": 0.13, "isotope": "17O", "quadrupole_coupling_size_MHz": 7.63, "highest_NQR_line_MHz": 2.28}, "O3": {"Vzz_1e21_V_per_m2": -12.6, "asymmetry": 0.85, "isotope": "17O", "quadrupole_coupling_size_MHz": 7.82, "highest_NQR_line_MHz": 2.12}, "O4": {"Vzz_1e21_V_per_m2": -12.7, "asymmetry": 0.82, "isotope": "17O", "quadrupole_coupling_size_MHz": 7.84, "highest_NQR_line_MHz": 2.13}, "O5": {"Vzz_1e21_V_per_m2": 11.3, "asymmetry": 0.93, "isotope": "17O", "quadrupole_coupling_size_MHz": 6.96, "highest_NQR_line_MHz": 1.86}, "O6": {"Vzz_1e21_V_per_m2": 12.7, "asymmetry": 0.16, "isotope": "17O", "quadrupole_coupling_size_MHz": 7.84, "highest_NQR_line_MHz": 2.34}}}, "structure": {"cell": {"a": 7.668, "b": 13.742, "c": 7.974, "beta": 119.25}, "sites": [["Rb", "4e", 0.2411, 0.2356, 0.2519], ["Rb", "4e", 0.2461, 0.5801, 0.757], ["H", "4e", 0.1722, 0.0315, 0.8844], ["H", "4e", 0.1605, 0.0853, 0.4534], ["H", "4e", 0.2726, 0.734, 0.4981], ["H", "4e", 0.3494, 0.0832, 0.0624], ["H", "4e", 0.3374, 0.0335, 0.6272], ["As", "4e", 0.2418, 0.6408, 0.2412], ["O", "4e", 0.0679, 0.572, 0.2539], ["O", "4e", 0.1344, 0.7241, 0.0656], ["O", "4e", 0.2067, 0.0897, 0.967], ["O", "4e", 0.3018, 0.0943, 0.5517], ["O", "4e", 0.3701, 0.7045, 0.4585], ["O", "4e", 0.4219, 0.5786, 0.2264]], "relaxed_in": "r²SCAN", "starting_structure": "a measured one from the Crystallography Open Database"}, "ground_state": {"method": "r²SCAN", "program": "dft", "energy_above_hull_meV_per_atom": 0, "magnetic_order": "none"}, "notes_on_the_results": {"notes": ["Among the atoms of As, Vzz lies along 2 different directions.", "By Löwdin's projections, As's p orbital along the axis of Vzz holds 0.68 electrons, and the two across it 0.67 each on average. These counts move charge from anions to cations, so they compare only between sites with like neighbours, and to about 0.03 electron. In our tests an imbalance of under 0.2 electron followed the gradient poorly.", "Where the asymmetry is near 1, Vzz's sign and axis say little."]}, "run_times": {"this_property": ["r²SCAN single point with electric field gradients (56 atoms, 60 k-points): 28 s on 16 vCPUs (AMD EPYC).", "r²SCAN single point (56 atoms, 60 k-points): 39 s on 16 vCPUs (AMD EPYC).", "Together these used 18 vCPU-minutes."]}}